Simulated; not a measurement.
{"title": "Diffusion of Pd through ordered TiAlN₂, by N vacancies", "series": ["Guests in ordered TiAlN₂, on the N site", "Pd in conducting nitrides, on a non-metal's site"], "method": "Plane-wave PAW DFT in our DFT code, in a neutral periodic cell of the ideal crystal, of fixed size, at 0 K, with no zero-point energy or spin–orbit coupling. The learned potential PET-OMat-S 1.0 proposed starting structures, and gives none of the values. r²SCAN relaxed them with quicker settings: a 2×2×2 k-mesh, a smearing of 0.2 eV, coarser grids, larger cores for a host's late metals, and plane waves that fade out around 390 eV. r²SCAN's energies are single points at those structures, on a 6×6×6 mesh (interpolated from a coarser one) with that cutoff at 510 eV and a search for lower electronic and magnetic states, and are extrapolated from a smearing of 0.1 eV to none. PBEsol, RPBE and optB86b-vdW gave single points on the coarse mesh, with spin only where r²SCAN has moments and with those structures stretched to each one's own lattice, and take r²SCAN's correction for the mesh.", "search": "The potential found 15 forms and tried 76 paths between them. r²SCAN then made 16 relaxations, screened the saddles that could matter by single points, and made 12 climbing-image elastic bands, from bent starts. No saddle's vibrations were calculated. The search allows one vacancy, within 5.1 Å of the guest, and at most one host atom on a wrong site, so it leaves out clusters of vacancies. This is diffusion through the perfect lattice, while in a real film grain boundaries are often much faster.", "definitions": "The migration barrier is the highest saddle of the lowest path found on which the guest can travel without end, over the defect's lowest form. The pair has to travel as a whole, so the vacancy must also get round the guest, or leave it and come back. A binding energy is positive where the two attract. The activation energies are the highest saddle over the lone guest on its site, with and without the cost of making the vacancy, and hold at low temperature while few guests are paired. But where a vacancy costs less than the binding energy, most guests on these sites are paired in equilibrium, so the one with equilibrium vacancies counts from the pair, and equals the migration barrier. Clusters aren't allowed for. A guest that prefers another sort of site has to pay that difference too. A removed host atom joins its own pure element (hexagonal close-packed Ti; face-centred cubic Al; N₂ gas), so energies for different sites aren't for one equilibrium. A relaxation volume is by how much the defect would swell the crystal at a fixed shape (which the bulk modulus also assumes), and directions are on the conventional cell's three axes.", "known_errors": "Against measurements, the main method's activation energies with equilibrium vacancies, taken at a pure element's chemical potential or midway between the two and not at these records' narrower limits, were 51% off on average (2.25 eV, and at worst 101% too high, for Mo in MoSi₂) for 10 cases in TiC, ZrC, NbC, NiAl, MoSi₂, TiSi₂, CoSi₂ and TiN, and 9 were too high. That misses our mark for the values. The other functionals erred alike. The cell's size and the search's limits explain a part. The rest, which wasn't tested, is probably that real samples are off stoichiometry, and diffuse by clusters of defects or along boundaries. So diffusion in a real film may be many decades faster. The barrier wasn't checked apart from the other terms. In tests, a final mesh 1.6 times as dense moved 9 barriers by 0.01 eV on average (0.4% of their size, and 0.03 eV at most), and 21 vacancies' formation energies by 0.03 eV on average (1.4% of their size, and 0.13 eV at most). Cells of twice the size moved 14 barriers by 0.09 eV on average (3.0% of their size, and 0.39 eV at most), and 12 vacancies' formation energies by 0.07 eV on average (2.3% of their size, and 0.29 eV at most). VASP in our DFT code's place moved 7 barriers by 0.01 eV on average (0.3% of their size, and 0.02 eV at most), and 4 vacancies' formation energies by 0.01 eV on average (0.3% of their size, and 0.02 eV at most). The search can miss a lower path or form. Of 53 routes that a test searched again, twice as hard and with other potentials, 4 ended with a saddle or a resting form over 0.1 eV lower, and 2 with one that much higher, by up to 23% of the barrier. Binding energies are less sure in proportion. The denser mesh moved 7 of them by 0.03 eV on average (9% of their size, and 0.06 eV at most), and the larger cells moved 10 by 0.04 eV (10%, and 0.14 eV at most).", "host": {"name": "ordered TiAlN₂", "structure": "rock salt with its two metals in the γ-LiFeO₂ order, as a model of the random alloy", "space_group": "I4_1/amd (141)", "r²SCAN lattice constants, Å": [4.155, 4.155, 8.316], "r²SCAN bulk modulus, GPa": 278, "supercell": "128 sites, at least 11.75 Å from their images", "formation energy, eV per atom": {"r²SCAN": -1.56, "PBEsol": -1.51, "RPBE": -1.14, "optB86b-vdW": -1.54}, "r²SCAN mean Bader charges, e": {"Ti": 1.85, "Al": 2.54, "N": -2.19}}, "values": {"migration barrier, eV": {"r²SCAN": 3.81, "PBEsol": 3.52, "RPBE": 3.3, "optB86b-vdW": 3.52}, "vacancy's formation energy, eV": {"against pure N": {"r²SCAN": 4.14, "PBEsol": 3.79, "RPBE": 3.1, "optB86b-vdW": 3.96}}, "activation energy with equilibrium vacancies, eV": {"against pure N": {"r²SCAN": 6.82, "PBEsol": 6.42, "RPBE": 5.46, "optB86b-vdW": 6.53}}, "binding energy of the lowest pair, eV": {"r²SCAN": 1.13, "PBEsol": 0.89, "RPBE": 0.95, "optB86b-vdW": 0.95}, "activation energy at a fixed concentration of vacancies, eV": {"r²SCAN": 2.68, "PBEsol": 2.63, "RPBE": 2.36, "optB86b-vdW": 2.57}, "r²SCAN binding energy of a pair 5.09 Å apart, partly with the quicker settings, eV": -0.01, "the path's highest hop that moves the guest": {"in which": "the guest moves 2.14 Å", "its top over the lowest pair, eV": {"r²SCAN": 1.5, "PBEsol": 1.32, "RPBE": 1.3, "optB86b-vdW": 1.42}}, "directions": "That barrier is for travel within the (0 0 1) plane or any equivalent. A vacancy that goes further than 5.1 Å from the guest wasn't tried, and might open more directions at that barrier.", "migration barrier in all three dimensions (an upper bound), eV": {"r²SCAN": 4.05, "PBEsol": 3.77, "RPBE": 3.53, "optB86b-vdW": 3.8}, "agreement": "r²SCAN, PBEsol, RPBE and optB86b-vdW put the migration barrier from 3.30 to 3.81 eV, a spread of 13% of r²SCAN's value."}, "rates": {"about": "Each is log₁₀ of a rate in s⁻¹, as ν exp(−E/kT) with that functional's energy. ν is 11 THz, the frequency in a sine-shaped well of the limiting hop's r²SCAN height, length and mass. That leaves out the entropy and the number of equivalent hops, which can add two or more decades, and an error of 0.1 eV is 0.75 decades at 400 °C.", "one pair's passages over the highest saddle": {"100 °C": {"r²SCAN": -38.4, "PBEsol": -34.5, "RPBE": -31.6, "optB86b-vdW": -34.5}, "400 °C": {"r²SCAN": -15.5, "PBEsol": -13.3, "RPBE": -11.7, "optB86b-vdW": -13.3}, "800 °C": {"r²SCAN": -4.8, "PBEsol": -3.5, "RPBE": -2.5, "optB86b-vdW": -3.5}}}, "the lowest form, in r²SCAN": {"form": "The guest is on a site of N, 0.43 Å from its centre. Empty site: N (2.4 Å from the guest).", "guest's nearest atoms' distances, Å": {"Al": [2.17, 2.2, 2.55], "Ti": [2.32, 2.32, 2.54], "N": [2.77, 2.78]}, "guest's Bader charge, e": -2.0, "guest's Bader volume, Å³": 20.3, "guest's moment, μB": 0.01, "relaxation volume, Å³": 15.3, "atoms around the guest (x y z from it, Å)": "Al -0.01 2.13 -0.42; Al 0.00 -0.58 2.12; Ti 2.25 -0.46 -0.27; Ti -2.26 -0.46 -0.27; Ti 0.00 -0.45 -2.49; Al 0.00 -2.53 -0.29; N 2.13 1.73 -0.41; N -2.13 1.73 -0.41; N 0.00 1.72 -2.30; N 2.12 -0.44 1.94; N -2.13 -0.44 1.94; Ti 1.90 1.62 1.73; Ti -1.90 1.62 1.73; N 0.00 -2.51 1.74; N 2.07 -0.41 -2.46; N -2.08 -0.41 -2.46; N 2.12 -2.49 -0.38; N -2.12 -2.49 -0.38; N 0.00 -2.49 -2.29"}, "the highest saddle, in r²SCAN": {"on a hop in which": "an atom of N moves 3.02 Å", "guest's nearest atoms' distances, Å": {"Al": [2.28, 2.31, 2.35], "Ti": [2.3, 2.42, 2.68], "N": [2.6, 2.63, 2.66, 2.73, 2.91, 2.95]}, "guest's Bader charge, e": -1.44, "guest's Bader volume, Å³": 18.2, "guest's moment, μB": 0.0, "relaxation volume, Å³": 19.2, "atoms around the guest (x y z from it, Å)": "Al -0.66 -0.04 2.18; Ti 2.30 -0.11 -0.03; Al -0.64 2.22 -0.06; Al -0.62 -2.27 -0.05; Ti -0.62 0.00 -2.34; N 1.63 2.02 -0.15; N 1.52 -2.14 -0.13; N 1.62 -0.02 2.12; Ti -2.68 -0.04 -0.05; N 1.53 -0.02 -2.25; N -0.55 2.09 1.95; N -0.56 -2.14 1.96; N -0.56 2.08 -2.07; N -0.57 -2.11 -2.07; Ti 1.53 2.05 2.01; Al 1.44 -2.04 -2.13; Al 1.51 2.02 -2.11; Ti 1.53 -2.10 2.03; N -2.64 2.05 -0.16; N -2.64 -2.11 -0.15; N -2.63 -0.02 2.13; N -2.62 -0.02 -2.24"}, "path": {"about": "Energies here are r²SCAN's with the quicker settings, over form A, which is the lowest with the final ones. These hops can be repeated without end, and each round advances the guest by 2.94 Å along [1 -1 0] on average.", "forms": {"A": {"energy, eV": 0.0, "form": "The guest is on a site of N, 0.43 Å from its centre. Empty site: N (2.4 Å from the guest)."}, "B": {"energy, eV": 0.45, "form": "The guest is on a site of N, 0.48 Å from its centre. Empty site: N (2.6 Å from the guest)."}, "C": {"energy, eV": 0.83, "form": "The guest is on a site of N, 0.33 Å from its centre. Empty site: N (2.7 Å from the guest)."}, "D": {"energy, eV": 0.66, "form": "The guest is on a site of N, 0.48 Å from its centre. Empty site: N (2.5 Å from the guest)."}, "E": {"energy, eV": 1.15, "form": "The guest is on a site of N, 0.34 Å from its centre. Empty site: N (5.0 Å from the guest)."}, "F": {"energy, eV": 0.61, "form": "The guest is on a site of N, 0.49 Å from its centre. Empty site: N (3.7 Å from the guest)."}}, "hops": [{"from": "B", "to": "C", "in which": "the guest moves 2.28 Å", "top, eV": 1.54}, {"from": "C", "to": "D", "in which": "an atom of N moves 2.86 Å", "top, eV": 3.34}, {"from": "D", "to": "E", "in which": "an atom of N moves 2.72 Å", "top, eV": 2.92}, {"from": "E", "to": "F", "in which": "an atom of N moves 3.02 Å", "top, eV": 3.83}, {"from": "F", "to": "E", "in which": "an atom of N moves 3.02 Å", "top, eV": 3.83}, {"from": "E", "to": "D", "in which": "an atom of N moves 2.72 Å", "top, eV": 2.92}, {"from": "D", "to": "D", "in which": "the guest moves 2.14 Å", "top, eV": 1.54}, {"from": "D", "to": "C", "in which": "an atom of N moves 2.86 Å", "top, eV": 3.34}, {"from": "C", "to": "B", "in which": "the guest moves 2.28 Å", "top, eV": 1.54}]}, "run_times": ["r²SCAN relaxation of the perfect supercell, in our DFT code (128 atoms): 61 s on 16 vCPUs (AMD EPYC).", "r²SCAN single points at the full cutoff, on the fine mesh with a search for lower electronic states, and on the coarse mesh, in our DFT code, 2 runs (127 to 128 atoms): 960 to 1,826 s each on 16 vCPUs (AMD EPYC).", "single points in PBEsol, RPBE, optB86b-vdW, in our DFT code, 2 runs (127 to 128 atoms): 66 to 77 s each on 8 vCPUs (AMD EPYC).", "relaxations of a reference crystal or molecule in each functional, in our DFT code, 10 runs (1 to 8 atoms): 6 to 107 s each on 8 vCPUs (AMD EPYC, Intel Xeon).", "a search for forms and paths with the learned potential PET-OMat-S 1.0, which only proposes structures (127 atoms): 644 s on 8 vCPUs (AMD EPYC).", "a stretch of the search for the lowest path, which is many r²SCAN relaxations and elastic bands, in our DFT code (127 atoms): 301 s on one H100.", "r²SCAN single points at the full cutoff, on the fine mesh with a search for lower electronic states, and on the coarse mesh, in our DFT code, 5 runs (127 to 128 atoms): 44 to 77 s each on one H100.", "single points in PBEsol, RPBE, optB86b-vdW, in our DFT code, 2 runs (127 to 128 atoms): 12 to 73 s each on one H100.", "a search for single sites' forms with the learned potential PET-OMat-S 1.0, which only proposes structures, 2 runs (127 to 128 atoms): 81 to 343 s each on 4 vCPUs (Intel Xeon).", "r²SCAN relaxations of one site, in our DFT code, 2 runs (127 to 128 atoms): 91 to 102 s each on 8 vCPUs (AMD EPYC)."]}